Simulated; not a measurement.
{"formula": "NdMoO4Br", "space_group": "P-1", "property": "point defect", "of": {"defect": "O vacancy", "site": ["O", "2i", 0.1815, 0.509, 0.4612]}, "method": {"name": "DD-RSH-CAM supercell at one k-point, with the atoms held where r²SCAN left them after a search in PBEsol, and corrected for its size", "program": "VASP 6.6.1, with our DFT code for the band gap and the permittivities, and pydefect 0.10.1 for the correction", "known_error": "Seven anion vacancies' levels were 0.2 eV from measured ones on average."}, "notes": ["Each charge's spin was chosen at a k-point that splits degenerate levels, and in PBEsol unless another came close there, so a higher one may be the true one. Only the nearest neighbours are listed, so longer bonds may be left out.", "The remaining notes are on the crystal's structure and ground state.", "Nd is calculated as trivalent, with its 4f electrons held in the core, so their moment and levels are left out. Its PAW file is pslibrary's, regenerated with an added f projector that was set by agreement with VASP.", "The gap in r²SCAN is usually too narrow, but the 4f levels that are left out, above all Pr's and Tb's, can really lie inside a wide gap, and make the real one narrower still."], "caution": "Some of these results are doubtful; see the notes after them.", "values": {"host_band_gap_eV": 4.31, "stable_charges": null, "transition_levels": [{"charges": "+2/+1", "above_valence_band_eV": 1.69, "below_conduction_band_eV": 2.61}, {"charges": "+1/-1", "above_valence_band_eV": null, "below_conduction_band_eV": null}]}, "structure": {"cell": {"a": 6.975, "b": 7.435, "c": 11.295, "alpha": 106.49, "beta": 106.85, "gamma": 92.25}, "sites": [["Nd", "2i", 0.1032, 0.3577, 0.2319], ["Nd", "2i", 0.1428, 0.1256, 0.731], ["Mo", "2i", 0.2343, 0.8191, 0.1341], ["Mo", "2i", 0.2745, 0.5895, 0.6314], ["O", "2i", 0.109, 0.021, 0.1794], ["O", "2i", 0.1246, 0.6628, 0.1994], ["O", "2i", 0.1635, 0.7932, 0.6972], ["O", "2i", 0.1761, 0.7326, 0.9652], ["O", "2i", 0.1815, 0.509, 0.4612], ["O", "2i", 0.19, 0.4295, 0.7025], ["O", "2i", 0.4629, 0.3683, 0.3218], ["O", "2i", 0.4957, 0.8685, 0.2066], ["Br", "2i", 0.2449, 0.0338, 0.4827], ["Br", "2i", 0.3056, 0.288, 0.0196]], "relaxed_in": "r²SCAN", "starting_structure": "a calculated one from the Materials Project"}, "ground_state": {"method": "r²SCAN", "program": "our DFT code", "energy_above_hull_meV_per_atom": 0, "magnetic_order_without_4f_moments": "none"}, "notes_on_the_results": {"notes": ["Charges from +2 to −2 were calculated, in a supercell of 56 atoms whose images lie 10.0 Å apart. There, at one mean-value k-point, away from Γ, VASP relaxed twelve defect structures with PBEsol, and then, with r²SCAN, the best at each charge that the defect held. A relaxation stops, often at its first step in the second functional, once it is predicted to gain under 4 meV more in the first or 8 meV in the second, and that gain is counted. One that runs out of steps may have up to 50 meV left. The size correction (after Kumagai and Oba) uses a static permittivity of 8.5 to 10.4 by axis. Of three sites it is on the one that is lowest at a charge of +2, by 0.41 and 0.60 eV in PBEsol. Its other charges were started only there, and on another site its levels may differ. Of the eight sites that O has, only three were calculated.", "VASP then ran DD-RSH-CAM on four of the defect's structures and on the perfect cell, with the atoms held. Those are the states that were stable in r²SCAN or might become so, and the hybrid hasn't tested any other charge. The valence-band top is the perfect cell's highest level, moved by r²SCAN's step from its k-point to the true top, and the gap of 4.3 eV is DD-RSH-CAM's by our DFT code. The 4f electrons of Nd are held in the core, so any band edge, level or trapping that they would bring is left out. DD-RSH-CAM's share of exact exchange falls from 100% at short range to 27% at long range, which is the inverse of the crystal's electronic permittivity, and is half way between at 0.4 Å. Where a band edge is made of d levels whose shell isn't full, DD-RSH-CAM's gap can be far too wide: by 1 to 3 eV in the monoxides from MnO to NiO (Liu et al., 2020, J. Phys.: Condens. Matter 32, 015502). In our tests it is 0.7 eV too wide in TiO₂, whose shell is empty, and in LiCoO₂, whose cobalt has no moment, it is 6.5 eV where HSE06 gives 4.2.", "At a charge of 0 it was run only without spin, between two states that have spin. So a lower state there may have been missed, and the level that skips it isn't settled.", "As the Fermi level rises through the gap, the defect's charge seems to go from +2 to +1, then −1. (+2/+1) lies 1.69 eV above the valence-band top and 2.61 eV below the conduction-band bottom. (+1/−1) isn't settled, and came out 2.94 eV above the valence-band top and 1.36 eV below the conduction-band bottom. It takes more than one electron at once (negative U), and there the charge 0 lies 0.45 eV higher.", "Counting from the valence-band top, the study from r²SCAN's energies, in HSE06's gap of 3.1 eV, has (+2/+1) at 1.47 eV; (+1/0) at 2.46 eV; (0/−1) at 2.85 eV. That puts (+2/+1) 1.59 eV, (+1/0) 0.60 eV and (0/−1) 0.22 eV below HSE06's conduction-band bottom.", "At a charge of +2, one Br atom nearby moves 2.3 Å towards the site, and then has 1 Mo at 2.60 Å, 3 O at 2.98 to 3.13 Å and 2 Nd at 3.07 to 3.59 Å, while one other Br atom moves 1.5 Å towards the site. At a charge of +1, with one unpaired electron and 81% of the atoms' spin on one Mo, one Br atom nearby moves 2.1 Å towards the site, and then has 1 Mo at 2.64 Å, 4 O at 2.98 to 3.20 Å and 2 Nd at 3.16 to 3.42 Å, while one other Br atom moves 1.3 Å towards the site. At a charge of −1, with three unpaired electrons and 87% of the atoms' spin on two Mo, its nearest Mo (at first 1.75 Å away) moves about 0.65 Å outwards.", "At a charge of +2, DD-RSH-CAM leaves a force of 2.1 eV/Å, net of any in the perfect cell, on an atom, so that state might gain up to some tenths of an eV by relaxing.", "In r²SCAN another spin lay about as low at a charge of −1. The hybrid wasn't run with that spin, so such a charge may be more stable than it seems here.", "Another form of this crystal is 2 meV per atom lower, so this one may be unstable to a distortion that this supercell can't hold."]}, "run_times": {"this_property": ["Our DFT code, r²SCAN DFPT permittivity and Born charges with their ground state (28 atoms, 36 k-points, 144-point k-mesh for the field's response in a reduced basis): 8.8 min on 16 vCPUs (AMD EPYC).", "Our DFT code, RPA@r²SCAN dielectric matrix at one q-point with its ground state (28 atoms, 2 k-points, 2,223 empty bands, 100 eV screening cutoff): 1.7 min on 16 vCPUs (AMD EPYC).", "Our DFT code, DD-RSH-CAM single point (28 atoms, 24 k-points): 8.1 min on 32 vCPUs (Intel Xeon).", "Our DFT code, DD-RSH-CAM's screened stand-in single point with band energies (28 atoms, 24 k-points, bands at 3 k-points): 11 min on 32 vCPUs (Intel Xeon).", "Our DFT code, r²SCAN single point (28 atoms, 24 k-points): 8 s on 16 vCPUs (AMD EPYC).", "Our DFT code, HSE06 single point with band energies (28 atoms, 24 k-points, bands at 3 k-points): 5.3 min on 32 vCPUs (Intel Xeon).", "Our DFT code, r²SCAN single point with band energies (28 atoms, 48 k-points, bands at 4 k-points): 14 s on 16 vCPUs (AMD EPYC).", "Our DFT code, r²SCAN DFPT Γ-point phonons, permittivity and Born charges with their ground state (28 atoms, 36 k-points, 144-point k-mesh for the field's response in a reduced basis): 98 min on 16 vCPUs (AMD EPYC).", "pydefect, finite-size charge corrections, 17 runs: 2 to 3 s each on 4 vCPUs, summing to 36 s.", "Its runs, timed or not, include those on the perfect crystal, and the semilocal search for the defect's structures."]}}